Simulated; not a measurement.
{"material": "amorphous SiO₂/largely crystalline HfO₂ with an oxide layer of Mg, at 3.6×10¹⁴ cations/cm²", "family": "thinner and thicker dipole layers between amorphous silica and largely crystalline hafnia", "design": {"dopant": "Mg", "codopant": null, "share": 50, "cations": 4}, "added_cations_1e14_per_cm2": {"Mg": 3.63}, "method": "Learned potentials made this structure. NEP89 quenched the two films, and PET-MAD relaxed them, and then, with every mass set to 25 u, melted the middle of the stack at 5000 K, held it at 3200 K for 4.5 ps, cooled it to 1400 K in 9 ps and then to 100 K, and relaxed it. r²SCAN at 500 eV (PAW, Γ point, dipole correction) then relaxed it for up to 12 steps, towards 0.12 eV/Å. Atoms tagged 0 stayed where the potentials put them, and those tagged 2 moved as one body. The undoped stacks' and crystalline oxides' values were calculated beforehand in the DFT code, with the same PAW files. A threshold shift is the vacuum step of a blank, which is the same stack with a layer of HfO₂, less this stack's. The blank's layer has as many cations as this one. What HSE06 adds to the blank is taken from a blank with eight. No cell was tested for whether bonds still join the silica to the hafnia.", "check_against_measurements": "At this dose the method failed its check. With La, Al and Y, mean shifts from the blank were 0.165 V off, where predicting no shift gives 0.166, though the three came out in the measured order. From the stack with no layer, which wasn't the check's zero, they were 0.05 V off. The measured values were interpolated or scaled from other doses, and the other elements and quantities are unchecked at this one. Measured with Mg alone, in other stacks: −0.2 V (Ritzenthaler et al., ICICDT 2015) and −0.5 V (Sato et al., VLSI Symposium 2008), both at unknown doses.", "limits": "There is no silicon channel, gate metal or fixed charge, and the layer was put at the interface by hand. The potentials have no explicit long-range electrostatics. PET-MAD's energies favour large dipoles more than r²SCAN's do, so it probably exaggerates differences between layers. The slab's free faces can set its gap. The melt's height is fixed by an assumed volume for each oxide, which the added thickness mostly repeats.", "note": "This is one small glass. Its step scatters from glass to glass by 0.6 to 1.2 V, depending on the layer, so only the mean of many is a prediction. A state's shares are as the DFT code divides it among the atoms, and another division would give other shares.", "zero_of_the_shifts": "The blank only adds HfO₂ to HfO₂, which should shift nothing, yet its vacuum step lies 0.21 ± 0.05 V from that of the stack with no layer, for an unknown cause. So the zero of these shifts is unsure by about that much, and those from the blank were mostly more negative than the measured ones.", "threshold_shift_of_all_cells_V": {"mean": -0.235, "standard_error": 0.078, "cells": 127, "mean_from_the_stack_with_no_layer": -0.021}, "r2SCAN": {"vacuum_step_hafnia_less_silica_eV": -1.396, "slab_gap_eV": 3.392, "highest_filled_state_shares": {"Si": 0.0, "O": 0.95, "Hf": 0.05, "Mg": 0.0}, "lowest_empty_state_shares": {"Si": 0.0, "O": 0.43, "Hf": 0.56, "Mg": 0.0}, "threshold_shift_V": -0.347, "largest_force_left_eV_per_angstrom": 0.065, "dopants": {"Mg": {"effective_coordination_number": 4.02, "oxygen_bond_angstrom": 2.028, "share_of_its_oxygens_on_Si": 0.77, "share_of_its_oxygens_on_Hf": 0.38}}, "Si_O_Si_bridges": 40, "oxygens_on_one_Si": 16, "O_O_bonds": 0}, "structure_from_the_learned_potentials": {"cell_angstrom": [10.5, 10.5, 28.0], "elements": "Si O O O O O O Si O Si O O Si O Si Si O O O O O O O Si O Si Si Si O Si O O Si O Si O O O Si Si O O O O O O Si Si O O O O O O Si Si O O O O O Si Si O O O O Si O Si O Si O Hf Hf O Hf Hf Hf O O Hf Hf O O Hf Hf O Hf O O O O O O O Hf O Hf Hf O O O Hf O O O O O O Hf O O Hf O O O Hf O O O Hf O O O Hf O Hf O O O O O O O Hf Hf O Hf Hf O O O O Mg Mg O O Mg O Mg O", "tags": "00010101010100010110011010101001110000010110100111100011001011001011111012222121222122121121212221111221221122111111122222211221112121211221211111111111", "positions_angstrom": [[4.192, 7.309, 6.622], [10.113, 2.678, 7.298], [5.676, 0.878, 5.5], [4.449, 4.699, 12.5], [7.445, 2.252, 7.005], [5.757, 9.546, 17.16], [2.158, 2.069, 6.776], [4.438, 9.473, 16.104], [2.629, 6.923, 6.394], [1.679, 1.074, 12.819], [1.363, 6.406, 8.722], [2.341, 5.428, 10.945], [7.486, 5.762, 8.956], [6.693, 7.176, 8.843], [5.198, 10.013, 6.319], [8.058, 0.382, 10.044], [8.448, 8.192, 6.755], [7.642, 5.147, 10.417], [8.884, 6.449, 12.346], [10.499, 6.681, 6.354], [5.989, 3.708, 5.632], [3.774, 3.267, 10.537], [0.623, 7.348, 11.252], [3.377, 1.341, 7.572], [9.562, 8.92, 12.835], [1.363, 6.176, 7.094], [8.36, 9.99, 12.777], [5.959, 2.256, 6.382], [6.921, 9.319, 12.34], [1.162, 3.162, 7.458], [6.44, 9.789, 7.34], [8.487, 3.876, 12.503], [1.012, 6.046, 10.305], [8.748, 0.417, 11.49], [8.837, 1.728, 7.602], [5.156, 6.067, 6.262], [8.263, 9.516, 9.158], [6.666, 4.734, 8.002], [5.213, 7.354, 9.46], [7.455, 3.722, 13.786], [4.788, 8.552, 5.716], [4.759, 0.294, 12.19], [4.756, 5.933, 10.12], [4.737, 2.256, 7.482], [6.45, 0.444, 10.245], [1.644, 3.34, 9.013], [6.424, 5.077, 6.408], [5.757, 9.919, 11.305], [8.164, 0.306, 14.182], [2.751, 2.105, 13.743], [6.184, 2.746, 13.562], [8.926, 6.031, 8.272], [8.643, 1.626, 9.21], [3.774, 10.405, 6.988], [2.362, 2.717, 15.268], [8.864, 5.066, 11.469], [4.245, 7.67, 8.219], [7.83, 5.786, 5.907], [5.161, 8.582, 10.543], [1.404, 4.589, 6.771], [0.141, 6.887, 14.027], [10.182, 7.468, 12.577], [8.938, 6.659, 6.762], [8.978, 0.225, 6.99], [2.154, 10.089, 13.004], [2.813, 1.052, 9.069], [10.264, 5.004, 10.632], [2.484, 2.354, 10.025], [0.184, 1.232, 13.357], [3.872, 4.913, 11.054], [4.209, 6.855, 18.733], [8.029, 9.513, 7.548], [4.483, 8.309, 14.949], [9.586, 1.529, 22.074], [4.338, 9.362, 20.973], [0.839, 7.924, 22.497], [6.087, 1.527, 22.074], [7.879, 3.328, 17.19], [9.586, 6.778, 22.073], [0.777, 7.182, 18.775], [2.588, 8.246, 20.68], [7.836, 9.365, 20.976], [2.587, 6.775, 22.07], [4.102, 4.268, 18.69], [0.834, 5.483, 22.439], [0.837, 4.112, 20.971], [9.633, 5.876, 18.416], [7.832, 5.485, 22.446], [2.439, 0.702, 18.323], [0.791, 2.887, 15.288], [7.838, 2.678, 22.5], [10.331, 10.334, 16.473], [6.087, 2.998, 20.685], [3.016, 9.556, 17.008], [7.838, 7.927, 22.5], [4.336, 7.924, 22.499], [7.835, 4.115, 20.974], [2.094, 6.885, 16.677], [7.538, 8.248, 17.115], [6.349, 0.651, 18.405], [7.872, 1.831, 18.767], [2.587, 2.995, 20.679], [4.335, 2.674, 22.498], [0.964, 8.41, 17.14], [7.832, 0.236, 22.448], [9.575, 0.276, 20.489], [6.056, 6.971, 16.758], [7.947, 9.749, 18.579], [0.839, 2.674, 22.498], [2.582, 0.271, 20.488], [2.445, 5.926, 18.387], [9.06, 5.023, 16.599], [2.781, 1.787, 16.599], [4.506, 3.028, 17.147], [3.47, 3.867, 15.62], [9.6, 7.515, 16.802], [7.234, 5.258, 14.351], [0.837, 9.362, 20.972], [9.586, 8.25, 20.685], [6.082, 0.275, 20.488], [0.834, 0.233, 22.441], [4.337, 4.113, 20.971], [2.584, 5.521, 20.487], [6.288, 1.872, 16.711], [7.74, 6.978, 18.632], [6.087, 6.776, 22.073], [6.081, 5.524, 20.487], [5.885, 5.857, 18.387], [6.049, 4.352, 16.986], [0.922, 9.719, 18.764], [4.337, 0.233, 22.444], [7.952, 4.459, 18.871], [6.088, 8.249, 20.685], [4.41, 1.367, 18.564], [9.574, 5.525, 20.488], [9.839, 1.441, 15.114], [9.767, 0.74, 18.368], [9.586, 3.0, 20.685], [2.587, 1.526, 22.071], [8.989, 6.322, 15.024], [4.336, 5.482, 22.443], [7.708, 7.805, 15.076], [9.475, 2.153, 16.993], [0.79, 4.643, 18.758], [4.46, 2.718, 12.642], [5.857, 6.831, 14.833], [4.676, 0.276, 15.144], [8.258, 2.904, 14.974], [3.893, 9.757, 13.576], [0.9, 1.764, 18.77], [6.402, 1.171, 14.753], [1.777, 1.788, 11.342]]}, "structure_after_r2SCAN": {"cell_angstrom": [10.5, 10.5, 28.0], "elements": "Si O O O O O O Si O Si O O Si O Si Si O O O O O O O Si O Si Si Si O Si O O Si O Si O O O Si Si O O O O O O Si Si O O O O O O Si Si O O O O O Si Si O O O O Si O Si O Si O Hf Hf O Hf Hf Hf O O Hf Hf O O Hf Hf O Hf O O O O O O O Hf O Hf Hf O O O Hf O O O O O O Hf O O Hf O O O Hf O O O Hf O O O Hf O Hf O O O O O O O Hf Hf O Hf Hf O O O O Mg Mg O O Mg O Mg O", "tags": "00010101010100010110011010101001110000010110100111100011001011001011111012222121222122121121212221111221221122111111122222211221112121211221211111111111", "positions_angstrom": [[4.192, 7.309, 6.622], [10.113, 2.678, 7.298], [5.676, 0.878, 5.5], [4.522, 4.603, 12.488], [7.445, 2.252, 7.005], [5.725, 9.178, 16.871], [2.158, 2.069, 6.776], [4.414, 9.118, 15.816], [2.629, 6.923, 6.394], [1.689, 0.801, 12.6], [1.363, 6.406, 8.722], [2.382, 5.361, 10.945], [7.486, 5.762, 8.956], [6.693, 7.176, 8.843], [5.198, 10.013, 6.319], [8.032, 0.387, 10.016], [8.448, 8.192, 6.755], [7.701, 5.236, 10.449], [9.186, 6.079, 12.52], [10.499, 6.681, 6.354], [5.989, 3.708, 5.632], [3.763, 3.214, 10.539], [0.665, 7.235, 11.226], [3.377, 1.341, 7.572], [9.411, 8.702, 12.526], [1.363, 6.176, 7.094], [8.309, 9.846, 12.653], [5.959, 2.256, 6.382], [6.825, 9.294, 12.226], [1.162, 3.162, 7.458], [6.44, 9.789, 7.34], [8.519, 3.581, 12.258], [1.057, 5.957, 10.273], [8.682, 0.402, 11.474], [8.837, 1.728, 7.602], [5.156, 6.067, 6.262], [8.263, 9.516, 9.158], [6.666, 4.734, 8.002], [5.213, 7.354, 9.46], [7.487, 3.441, 13.555], [4.788, 8.552, 5.716], [4.718, 0.322, 12.082], [4.781, 5.927, 10.144], [4.737, 2.256, 7.482], [6.417, 0.468, 10.144], [1.644, 3.34, 9.013], [6.424, 5.077, 6.408], [5.709, 9.953, 11.191], [8.153, 0.05, 14.106], [2.748, 1.78, 13.556], [6.218, 2.472, 13.338], [8.926, 6.031, 8.272], [8.643, 1.626, 9.21], [3.774, 10.405, 6.988], [2.322, 2.443, 15.039], [8.957, 4.878, 11.404], [4.245, 7.67, 8.219], [7.83, 5.786, 5.907], [5.087, 8.604, 10.494], [1.404, 4.589, 6.771], [0.223, 7.082, 14.102], [10.29, 7.382, 12.574], [8.938, 6.659, 6.762], [8.978, 0.225, 6.99], [2.188, 9.81, 12.564], [2.813, 1.052, 9.069], [10.322, 4.883, 10.523], [2.458, 2.338, 10.009], [0.221, 0.816, 13.222], [3.916, 4.862, 11.058], [4.171, 6.482, 18.443], [8.029, 9.513, 7.548], [4.472, 7.994, 14.628], [9.571, 1.136, 21.767], [4.324, 8.969, 20.666], [0.825, 7.53, 22.191], [6.072, 1.134, 21.768], [7.874, 2.991, 16.907], [9.571, 6.385, 21.766], [0.794, 6.817, 18.456], [2.573, 7.853, 20.374], [7.821, 8.972, 20.67], [2.573, 6.382, 21.763], [4.11, 3.879, 18.41], [0.819, 5.09, 22.133], [0.822, 3.719, 20.665], [9.617, 5.532, 18.136], [7.817, 5.092, 22.14], [2.407, 0.317, 18.035], [0.767, 2.707, 14.994], [7.824, 2.284, 22.194], [10.339, 10.051, 16.208], [6.073, 2.605, 20.378], [2.987, 9.189, 16.693], [7.824, 7.534, 22.194], [4.322, 7.53, 22.192], [7.821, 3.722, 20.668], [2.084, 6.498, 16.358], [7.484, 7.874, 16.869], [6.334, 0.281, 18.111], [7.848, 1.458, 18.474], [2.573, 2.602, 20.373], [4.32, 2.281, 22.192], [0.946, 8.032, 16.79], [7.818, -0.157, 22.142], [9.56, -0.117, 20.183], [6.01, 6.598, 16.464], [7.916, 9.379, 18.296], [0.825, 2.281, 22.191], [2.568, -0.122, 20.181], [2.414, 5.545, 18.07], [9.033, 4.726, 16.318], [2.691, 1.481, 16.347], [4.501, 2.646, 16.871], [3.474, 3.548, 15.374], [9.54, 7.197, 16.596], [7.251, 4.97, 14.08], [0.823, 8.969, 20.666], [9.571, 7.857, 20.378], [6.068, -0.118, 20.182], [0.819, -0.16, 22.135], [4.322, 3.72, 20.665], [2.569, 5.128, 20.181], [6.293, 1.509, 16.419], [7.681, 6.605, 18.377], [6.073, 6.382, 21.767], [6.066, 5.131, 20.18], [5.841, 5.485, 18.091], [6.03, 3.979, 16.701], [0.9, 9.332, 18.448], [4.323, -0.161, 22.138], [7.954, 4.09, 18.581], [6.074, 7.855, 20.379], [4.388, 0.986, 18.251], [9.56, 5.132, 20.181], [9.853, 1.186, 14.925], [9.752, 0.391, 18.096], [9.572, 2.606, 20.378], [2.573, 1.133, 21.765], [9.005, 6.075, 14.78], [4.322, 5.088, 22.136], [7.683, 7.49, 14.822], [9.529, 1.89, 16.791], [0.762, 4.273, 18.457], [4.461, 2.535, 12.512], [5.806, 6.442, 14.53], [4.619, -0.04, 14.908], [8.306, 2.65, 14.735], [3.875, 9.503, 13.305], [0.893, 1.376, 18.546], [6.33, 0.851, 14.491], [1.666, 1.733, 11.249]]}, "run_times": ["melt and quench of 2 cells with the learned potential PET-MAD, 64 runs (152 atoms): 2,771 to 5,399 s each on 4 vCPUs (AMD EPYC, Intel Xeon).", "r²SCAN relaxation, 128 runs (152 atoms): 72 to 537 s each on 16 vCPUs (AMD EPYC, Intel Xeon).", "HSE06 single point, 4 runs (152 atoms): 340 to 747 s each on 16 vCPUs (AMD EPYC, Intel Xeon)."]}